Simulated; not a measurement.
{"formula": "SrCe3S6", "space_group": "P2_1/m", "property": "plasma frequency and Fermi velocity", "method": {"name": "r²SCAN+rVV10", "program": "The DFT code and BoltzTraP2 26.3.1", "known_error": "In our tests on 28 metals, its plasma frequencies missed the measured ones by 13% in the median and were mostly too high, most of all in the magnets Fe and FeSn, at 1.7 and 2.6 times the measured."}, "notes": ["BoltzTraP2 interpolated the bands from 300 irreducible k-points. The sums over the Fermi surface are at 300 K, without spin–orbit coupling. The plasma frequency is Drude's, unscreened. All electrons are taken to have one mean free path λ, which isn't calculated. Correlations that make electrons heavier are left out.", "These are the figures of the magnetic order that is given, and can change much with that order.", "Where Ce's 4f states lie at the Fermi level, their correlation can make the real velocity and plasma frequency far lower.", "The remaining notes are on the crystal's structure and ground state.", "r²SCAN leaves the 4f electron of trivalent Ce at the Fermi level, which can make an insulator a metal. A partly filled 4f shell has several states in r²SCAN, and a calculation can end in one that is up to 0.1 eV per atom above the lowest.", "r²SCAN+rVV10 can give a metal moments that are too large, or that the real one lacks, and can choose the wrong order."], "caution": "Some of these results are doubtful; see the notes after them.", "structure": {"cell": {"a": 11.182, "b": 4.17, "c": 11.599, "beta": 107.35}, "sites": [["Sr", "2e", 0.0806, 0.25, 0.1888], ["Ce", "2e", 0.163, 0.25, 0.5756], ["Ce", "2e", 0.481, 0.25, 0.3245], ["Ce", "2e", 0.6926, 0.25, 0.0172], ["S", "2e", 0.1207, 0.25, 0.9381], ["S", "2e", 0.3874, 0.25, 0.5271], ["S", "2e", 0.4605, 0.25, 0.0845], ["S", "2e", 0.7033, 0.25, 0.7729], ["S", "2e", 0.7373, 0.25, 0.2742], ["S", "2e", 0.9222, 0.25, 0.5993]], "relaxed_in": "r²SCAN+rVV10", "starting_structure": "a calculated one from the Alexandria database"}, "values": {"plasma_frequency_eV": 0.22, "rms_fermi_velocity_1e5_m_per_s": 0.19, "resistivity_times_mean_free_path_1e-16_ohm_m2": 226, "lowest_plasma_frequency_eV": 0.04, "highest_plasma_frequency_eV": 0.37, "resistivity_times_mean_free_path_along_best_axis_1e-16_ohm_m2": 78.5, "resistivity_times_mean_free_path_along_worst_axis_1e-16_ohm_m2": null, "spin_polarisation_of_current_percent": 100}, "ground_state": {"method": "r²SCAN+rVV10", "program": "dft", "energy_above_hull_meV_per_atom": 41, "magnetic_order": "ferromagnetic", "kind_of_order_is_decided_in_this_method": false}, "notes_on_the_results": {"notes": ["The plasma frequency is 0.37 eV along b, 0.05 at 19° from c and 0.04 at 19° from the normal to the bc plane, with a root mean square of 0.22.", "The resistivity times λ is 78.5 × 10⁻¹⁶ Ω m² along b, 2800 at 15° from [10−1] and 5100 at 17° from [101], with a harmonic mean of 226. A product of over 999 isn't given as a value, since it is only rough, and the k-mesh's noise can make it far too low.", "The mean plasma frequency is 0.22 eV for the majority spin and 0.00 eV for the minority spin, which add in squares. In these sums the two spins have 1.28 and 0.00 states per eV and atom. With one relaxation time, the current's spin polarisation is 100%, in favour of the majority spin.", "A plasma frequency under 0.2 eV may be mostly the k-mesh's noise.", "The remaining notes are on the crystal's structure and ground state.", "The magnetic order is undecided, since the lowest states are too close to rank with confidence."]}, "run_times": {"this_property": ["r²SCAN+rVV10 single point with band energies, 5 runs (20 atoms, 192 k-points, spin-polarised): from 5.8 min (bands at 300 k-points) to 10 min (bands at 320 k-points) on 16 vCPUs, summing to 44 min.", "BoltzTraP2, band interpolation and Boltzmann transport, 3 runs (20 atoms, 6 bands): from 2 s (117 irreducible k-points) to 3 s (49 irreducible k-points) on 4 vCPUs (Intel Xeon), summing to 7 s.", "Together these used 12 vCPU-hours."]}}